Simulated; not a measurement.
{"formula": "Y2ScInS6", "space_group": "R3", "property": "point defect", "of": {"defect": "Sn on In's site"}, "method": {"name": "r²SCAN supercell at one k-point, searched from several starting structures in PBEsol, corrected for its size, and set against HSE06's band edges", "program": "VASP 6.6.1, with our DFT code for the band edges and the permittivity, and pydefect 0.10.1 for the correction"}, "notes": ["Charges from +1 to −1 were calculated, in a supercell of 50 atoms whose images lie 9.8 Å apart. There, at one mean-value k-point, away from Γ, VASP relaxed eleven defect structures with PBEsol, and then, with r²SCAN, the best at each charge that the defect held. A relaxation stops, often at its first step in the second functional, once it is predicted to gain under 4 meV more in the first or 8 meV in the second, and that gain is counted. One that runs out of steps may have up to 50 meV left. The size correction (after Kumagai and Oba) uses a static permittivity of 18 to 20 by axis.", "The remaining notes are on the crystal's structure and ground state.", "The gap in r²SCAN is typically 20 to 30% too narrow, by our tests."], "caution": "Some of these results are doubtful; see the notes after them.", "structure": {"cell": {"a": 6.731, "c": 17.961}, "sites": [["Y", "3a", 0, 0, 0], ["Y", "3a", 0, 0, 0.4954], ["Sc", "3a", 0, 0, 0.6978], ["In", "3a", 0, 0, 0.2024], ["S", "9b", 0.0415, 0.348, 0.7683], ["S", "9b", 0.0427, 0.684, 0.2684]], "relaxed_in": "r²SCAN", "starting_structure": "a calculated one from the Alexandria database"}, "values": {"host_band_gap_eV": 2.65, "stable_charges": [1, 0, -1], "transition_levels": [{"charges": "+1/0", "above_valence_band_eV": 1.72, "below_conduction_band_eV": 0.93}, {"charges": "0/-1", "above_valence_band_eV": 1.75, "below_conduction_band_eV": 0.9}], "formation_energy_with_fermi_level_at_valence_band_top_eV": {"+1": -1.28, "0": 0.43, "-1": 2.18}, "formation_energy_with_fermi_level_in_mid_gap_eV": 0.04, "growth_for_these_energies": {"favours_the_defect": "most", "chemical_potentials_from_elements_at_0_K_eV": {"Sn": -0.48, "In": -1.18}, "in_equilibrium_with": ["the phases into which the crystal would decompose, in its place", "solid In₂S₃ from the Materials Project", "solid Sn₂S₃ from the Materials Project"]}, "unpaired_electrons": {"+1": 0, "0": 1, "-1": 0}, "capture_of_a_carrier": {"charge_before": 0, "captures": "hole", "zero_phonon_line_eV": 1.72, "relaxation_energy_eV": 0.44, "mean_phonon_energy_meV": 33, "huang_rhys_factor": 13.1, "classical_barrier_to_nonradiative_capture_eV": 0.94, "emission_peak_if_radiative_eV": 1.28, "emission_width_at_300_K_eV": 0.38}}, "ground_state": {"method": "r²SCAN", "program": "our DFT code", "energy_above_hull_meV_per_atom": 52, "magnetic_order": "none"}, "notes_on_the_results": {"notes": ["Aligned by the mean electrostatic potential, HSE06's valence-band top lies 0.36 eV below r²SCAN's, and its conduction-band bottom 0.22 eV above r²SCAN's, whose gap is 2.06 eV with the supercell's settings. Unless it is said below, a deep level stays put while those edges move, so its depth changes by that edge's shift.", "At a charge of +1, it has 6 S at 2.53 to 2.67 Å, where In had 6 S at 2.57 to 2.74 Å. At a charge of 0, with one unpaired electron and 31% of the atoms' spin on one Sn, it has 6 S at 2.61 to 2.77 Å, where In had 6 S at 2.57 to 2.74 Å. At a charge of −1, it has 6 S at 2.70 to 2.88 Å, where In had 6 S at 2.57 to 2.74 Å.", "These energies put the crystal 52 meV per atom above its competing phases of other formulas, so it is taken as level with them, which narrows the chemical potentials' range or fixes them.", "At a charge of 0 the defect can capture a hole from the valence-band top, which frees 1.72 eV. The atoms then move, by 1.9 amu^½ Å in mass-weighted distance, and give 0.44 eV to phonons, so the emission peaks at 1.28 eV. Of that relaxation, 0.16 eV is the correction for the cell's size, mostly for the ions' polarisation beyond it. The motion and its forces are only those within the cell. By the forces that set off that motion, the phonons' mean energy is 33 meV, and so the Huang–Rhys factor is 13. That makes the band 0.28 eV wide at half its height in the cold, and 0.38 eV at 300 K. The two states' parabolas cross 0.94 eV up, which is the classical barrier to capture without light. Any error in HSE06's gap passes into these energies. Stiff modes rule the phonons' mean energy, so the Huang–Rhys factor is a lower bound. The hole is taken from its band's edge, though by this method it first traps itself in this crystal, by 0.15 eV, which would lower the zero-phonon line by as much. In our tests in GaN, this method's emission peaks were 0.15 to 0.9 eV too low.", "With the Fermi level less than 1.28 eV above the valence-band top, or less than 0.46 eV below the conduction-band bottom, its energy is below zero, so it would form until it had pushed the Fermi level back. No growth is in equilibrium with so unstable a crystal. Its own atoms' chemical potentials are on average 0.05 eV higher than those that are used, and one element's may be many times that, which would shift the formation energies, but not the levels.", "The charge 0 is stable by only 0.02 eV, which is within this method's error, so it may not be stable at all. Only the nearest neighbours are listed, so longer bonds may be left out. HSE06 often makes so wide a gap too narrow, by a few tenths of an eV or, in the widest, by over 2 eV, so levels may lie further from one edge or both than is given, and one just inside the true gap may be missed. The edges' error also passes into the formation energies of charged states, and of those with a shallow or localised carrier."], "on_the_method": {"known_error": "Twenty donors' levels were 0.15 eV from measured ones on average, but the seven deeper than 0.1 eV were 0.4 off and the worst 1.4; formation energies were 0.5 eV off for Schottky and Frenkel pairs, nearly all in halides, and a like calculation of neutral oxygen vacancies was 0.8 eV off."}}, "run_times": {"this_property": ["Our DFT code, r²SCAN single point (10 atoms, 50 k-points): 8 s on 4 vCPUs (Intel Xeon).", "Our DFT code, HSE06 single point with band energies (10 atoms, 50 k-points, bands at 2 k-points): 43 s on 16 vCPUs (AMD EPYC).", "Our DFT code, r²SCAN single point with band energies (10 atoms, 98 k-points, bands at 4 k-points): 13 s on 4 vCPUs (Intel Xeon).", "Our DFT code, r²SCAN DFPT Γ-point phonons, permittivity and Born charges with their ground state (10 atoms, 4×4×4 k-mesh, further k-points of its own for the field's response): 39 s on 16 vCPUs (Intel Xeon).", "pydefect, finite-size charge corrections, 12 runs: 2 s each on 4 vCPUs (AMD EPYC), summing to 24 s.", "Its runs, timed or not, include those on the perfect crystal, and any on an element, but not those behind its hull of competing phases."]}}